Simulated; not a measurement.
{"formula": "BaZnBiSb", "space_group": "I4/mmm", "property": "relaxed structure and formation energy", "method": {"name": "r²SCAN+rVV10", "program": "dft"}, "notes": ["A learned potential took the relaxation's first steps, and DFT finished it. No distortion of lower symmetry was looked for, except any that an order of spins or orbitals brings, so the crystal may be unstable against one.", "The hull is built from a list of measured and predicted phases of these elements, in the same method. Most of those were relaxed by a learned potential and then loosely by DFT, which in a few left the potential's cell as it was.", "Without spin–orbit coupling, which lowers free atoms of Tl, Pb, Bi and Po, the cohesive energy is too high.", "The states at the Fermi level are averaged over about 0.1 eV.", "Our list of phases has no other structure of this formula, so none was compared."], "values": {"formation_energy_eV_per_atom": -0.722, "energy_above_hull_meV_per_atom": 1, "cohesive_energy_eV_per_atom": 3.03, "band_gap_eV": 0.0, "states_at_fermi_level_per_eV_per_atom": 0.14, "unenhanced_sommerfeld_coefficient_mJ_per_K2_per_mol_of_atoms": 0.32, "density_g_per_cm3": 7.2, "volume_Å3_per_atom": 30.75, "magnetic_order": "none", "formation_energy_with_spin_orbit_eV_per_atom": -0.729, "band_gap_with_spin_orbit_eV": 0.0, "states_at_fermi_level_with_spin_orbit_per_eV_per_atom": null, "dimensions_of_bonding": 3, "is_polar": false, "nearest_neighbours_Å": {"Zn–Sb": 2.76, "Bi–Bi": 3.22, "Ba–Sb": 3.55}, "neighbours": {"Ba": "4 Sb at 3.55 Å, 4 Bi at 3.68 Å and 4 Zn at 3.80 Å", "Zn": "4 Sb at 2.76 Å, 4 Zn at 3.22 Å and 4 Ba at 3.80 Å", "Bi": "4 Bi at 3.22 Å and 4 Ba at 3.68 Å", "Sb": "4 Zn at 2.76 Å and 4 Ba at 3.55 Å"}, "lowest_mixture_of_other_formulas": [{"formula": "BaZn2Sb2", "space_group": "Pnma", "share_of_atoms": 0.625, "formation_energy_eV_per_atom": -0.667, "structure_is_from": "the Materials Project"}, {"formula": "BaBi2", "space_group": "P2_1/m", "share_of_atoms": 0.375, "formation_energy_eV_per_atom": -0.817, "structure_is_by_analogy": true}], "energy_above_that_mixture_meV_per_atom": 1}, "structure": {"cell": {"a": 4.555, "c": 23.717}, "sites": [["Ba", "4e", 0, 0, 0.1216], ["Zn", "4d", 0, 0.5, 0.25], ["Bi", "4c", 0, 0.5, 0], ["Sb", "4e", 0, 0, 0.3158]], "relaxed_in": "r²SCAN+rVV10", "before_relaxation": {"source": "a calculated one, made by putting other elements into a structure from the Materials Project or the Crystallography Open Database and relaxing it with the learned potential PET-OMat", "space_group": "I4/mmm", "cell": {"a": 4.666, "c": 23.555}, "sites": [["Ba", "4e", 0, 0, 0.124], ["Zn", "4d", 0, 0.5, 0.25], ["Bi", "4c", 0, 0.5, 0], ["Sb", "4e", 0, 0, 0.3151]]}}, "notes_on_the_results": {"notes": ["The values with spin–orbit coupling rest on a further run, with no atom moved. All the others leave it out. Its states at the Fermi level have no value with spin–orbit coupling, since the further runs, on their own k-points, don't agree well enough with the ground state.", "The formation energy is relative to bcc Ba, hcp Zn, rhombohedral Bi and rhombohedral Sb.", "No moments survive from a start with parallel spins.", "It has no gap, as the valence and conduction bands overlap, by at least 0.30 eV.", "With spin–orbit coupling it has no gap, as the valence and conduction bands overlap by at least 0.27 eV. Without it there is none, as they overlap by at least 0.30 eV. The two overlaps come from different k-points, so a change in them needn't all be the coupling's."], "on_the_method": {"known_error": "On compounds with a large volume per atom in our tests, it missed measured formation enthalpies by 0.06 eV per atom and volumes by 1.7% on average. Its competing phases and elements may have used any of our builds. Put on one zero, their energies agreed within 0.13 meV per atom in nine of ten, but about one magnetic run in fifty ended in another state."}}, "run_times": {"relaxation_and_ground_state": ["The learned potential PET-MAD, first guess at the structure, which DFT may not use (8 atoms): 14 s on 4 vCPUs (Intel Xeon).", "r²SCAN+rVV10 single point, 4 runs (8 atoms): from 7 s (49 k-points, spin-polarised) to 22 s (512 k-points) on 4 vCPUs (AMD EPYC), summing to 58 s.", "r²SCAN+rVV10 relaxation (8 atoms, 144 k-points, 6 steps): 11 s on 16 vCPUs (AMD EPYC).", "r²SCAN+rVV10 single point with band energies, 2 runs (8 atoms, 243 k-points): 11 s (bands at 314 k-points) and 12 s (bands at 87 k-points) on 16 vCPUs (AMD EPYC).", "r²SCAN+rVV10 single point with band energies, 2 runs (8 atoms, 243 k-points): 18 s (bands at 25 k-points) and 21 s (bands at 40 k-points) on 4 vCPUs (AMD EPYC).", "r²SCAN+rVV10 single point with density of states (8 atoms, 147 k-points, 1,176-point k-mesh for the density of states): 11 s on 16 vCPUs (Intel Xeon).", "r²SCAN+rVV10+SOC single point with density of states (8 atoms, 147 k-points, 1,176-point k-mesh for the density of states): 21 s on 16 vCPUs (AMD EPYC).", "r²SCAN+rVV10+SOC single point with band energies (8 atoms, 147 k-points, bands at 11 k-points): 12 s on 16 vCPUs (AMD EPYC).", "Together these used 28 vCPU-minutes."]}}